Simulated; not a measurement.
{"material": "amorphous Mg₀.₆Al₀.₄O₁.₀₃N₀.₁₁ on GaN", "family": "amorphous insulators on GaN and silicon carbide", "design": {"channel": "GaN", "host": "Mg", "guest": "Al", "share": 0.4, "nitrogen": 0.1}, "what": "one periodic stack of amorphous Mg₀.₆Al₀.₄O₁.₀₃N₀.₁₁ and GaN(0001), with two interfaces", "formula": "Al26Ga120Mg39H18N128O75", "method": "Quenched from the melt with the learned potential PET-MAD, and partly relaxed in r²SCAN with the channel's inner planes held. The barriers use this stack's line-up, HSE06 edges for the channel, and dielectric-dependent PBE0 edges for the vibrating glass. The channel is two mirrored halves, whose backs are capped with hydrogen and face each other across a gap.", "check_against_measurements": {"summary": "Barriers for holes were compared with 18 photoemission values from three groups, mostly of simple oxides on GaN. A change of insulator within one group's values was 0.63 eV off, against 1.03 eV for predicting no change, but among the metal oxides alone it was hardly better than predicting no change. Barriers for electrons failed the same check (1.6 eV off, no better than no change), and oxynitrides, the interface's own dipole and the other properties are unchecked.", "properties": {"barrier for holes": {"bar": "missed, with an error in a change of 0.63 eV, where 0.5 was allowed and predicting no change gives 1.03", "least_change_taken_as_resolved": "0.65 eV"}}, "failed": {"barrier for electrons": "an error in a change of 1.63 eV, against a bar of 0.50 and 1.60 for predicting no change"}}, "known_limit": "Against 12 measured cases on GaN and SiC, ten of this method's conduction edges were within about 0.8 eV, as often high as low. MgO's was about 3 eV too low, and that of an oxide of Al and Ti 1.5 eV too high. So a change in the barrier for electrons between insulators was no better than predicting none.", "caveats": ["By our own rule, a cell is partly crystallised if its cations' strongest Bragg peak is over half a perfect crystal's. Glassy ones have 0.15 to 0.4 of it, and some lie between.", "The hybrid's gaps of these glasses can miss those of real films by about 2 eV either way. Silica's is 9.9 eV against a measured 8.9 (Afanas'ev and Stesmans, 2000), and MgO's barriers on GaN are 2.3 eV for holes and 0.1 for electrons, against a measured 1.2 and 2.8 (Supardan and colleagues, 2019)."], "why_null": "On GaN, this method put the conduction edge about 3 eV too low for MgO, and 1.5 eV too high for an oxide of Al and Ti, so it gives no barrier for electrons for insulators like those.", "against_photoemission": "This very pair wasn't compared. In the check's MgO on GaN, the insulator's conduction edge over the channel's valence edge is 2.91 eV below one group's measured value, and the barrier for holes is 1.12 eV above one group's measured value. Nitrogen moves the valence edge, and this design may miss by another amount.", "quench_ps": 13.8, "partly_crystallised": false, "strongest_bragg_peak_of_the_cations": 0.447, "barriers_ev": {"electrons": null, "holes": 0.491}, "r2scan_gap_at_one_k_point_ev": 1.609, "largest_force_left_ev_angstrom": 0.078, "structure_from_learned_potential": {"lattice_angstrom": [[9.567, 5.524, 0.0], [-9.567, 5.524, 0.0], [0.0, 0.0, 46.355]], "sites_fractional": [["Ga", 0.0007, 0.5077, 0.6057], ["Ga", 0.1656, 0.8379, 0.6028], ["Ga", 0.0004, 0.0027, 0.6031], ["Ga", 0.1659, 0.3395, 0.6052], ["Ga", 0.3312, 0.6698, 0.6069], ["Ga", 0.3354, 0.1744, 0.6059], ["Ga", 0.4974, 0.5057, 0.6035], ["Ga", 0.6666, 0.8387, 0.6051], ["Ga", 0.4963, 0.0001, 0.6049], ["Ga", 0.6607, 0.336, 0.6042], ["Ga", 0.8311, 0.669, 0.6026], ["Ga", 0.8302, 0.1691, 0.603], ["N", 0.1664, 0.6716, 0.5909], ["N", 0.3322, 0.0048, 0.5913], ["N", 0.1664, 0.1726, 0.5917], ["N", 0.3293, 0.504, 0.5912], ["N", 0.4981, 0.8345, 0.5914], ["N", 0.4985, 0.3388, 0.5905], ["N", 0.6663, 0.6721, 0.5907], ["N", 0.8339, 0.0032, 0.5908], ["N", 0.6616, 0.1686, 0.5914], ["N", 0.8306, 0.5003, 0.5912], ["N", 0.9991, 0.836, 0.5904], ["N", 0.9991, 0.3388, 0.5916], ["Ga", 0.1671, 0.6669, 0.549], ["Ga", 0.3337, 0.001, 0.549], ["Ga", 0.1673, 0.1681, 0.5493], ["Ga", 0.3325, 0.5007, 0.5491], ["Ga", 0.4994, 0.8329, 0.5494], ["Ga", 0.4997, 0.3337, 0.5488], ["Ga", 0.6664, 0.6675, 0.5487], ["Ga", 0.833, 0.9998, 0.5487], ["Ga", 0.6655, 0.1667, 0.549], ["Ga", 0.8333, 0.4995, 0.549], ["Ga", 0.0002, 0.8336, 0.5482], ["Ga", 0.0006, 0.3345, 0.5492], ["N", 0.0, 0.5, 0.5354], ["N", 0.1667, 0.8333, 0.5354], ["N", 0.0, 0.0, 0.5354], ["N", 0.1667, 0.3333, 0.5354], ["N", 0.3333, 0.6667, 0.5354], ["N", 0.3333, 0.1667, 0.5354], ["N", 0.5, 0.5, 0.5354], ["N", 0.6667, 0.8333, 0.5354], ["N", 0.5, 0.0, 0.5354], ["N", 0.6667, 0.3333, 0.5354], ["N", 0.8333, 0.6667, 0.5354], ["N", 0.8333, 0.1667, 0.5354], ["Ga", 0.0, 0.5, 0.4932], ["Ga", 0.1667, 0.8333, 0.4932], ["Ga", 0.0, 0.0, 0.4932], ["Ga", 0.1667, 0.3333, 0.4932], ["Ga", 0.3333, 0.6667, 0.4932], ["Ga", 0.3333, 0.1667, 0.4932], ["Ga", 0.5, 0.5, 0.4932], ["Ga", 0.6667, 0.8333, 0.4932], ["Ga", 0.5, 0.0, 0.4932], ["Ga", 0.6667, 0.3333, 0.4932], ["Ga", 0.8333, 0.6667, 0.4932], ["Ga", 0.8333, 0.1667, 0.4932], ["N", 0.1667, 0.6667, 0.4794], ["N", 0.3333, 1.0, 0.4794], ["N", 0.1667, 0.1667, 0.4794], ["N", 0.3333, 0.5, 0.4794], ["N", 0.5, 0.8333, 0.4794], ["N", 0.5, 0.3333, 0.4794], ["N", 0.6667, 0.6667, 0.4794], ["N", 0.8333, 1.0, 0.4794], ["N", 0.6667, 0.1667, 0.4794], ["N", 0.8333, 0.5, 0.4794], ["N", 0.0, 0.8333, 0.4794], ["N", 1.0, 0.3333, 0.4794], ["Ga", 0.1667, 0.6667, 0.4372], ["Ga", 0.3333, 1.0, 0.4372], ["Ga", 0.1667, 0.1667, 0.4372], ["Ga", 0.3333, 0.5, 0.4372], ["Ga", 0.5, 0.8333, 0.4372], ["Ga", 0.5, 0.3333, 0.4372], ["Ga", 0.6667, 0.6667, 0.4372], ["Ga", 0.8333, 1.0, 0.4372], ["Ga", 0.6667, 0.1667, 0.4372], ["Ga", 0.8333, 0.5, 0.4372], ["Ga", 0.0, 0.8333, 0.4372], ["Ga", 1.0, 0.3333, 0.4372], ["N", 0.0, 0.5, 0.4234], ["N", 0.1667, 0.8333, 0.4234], ["N", 0.0, 0.0, 0.4234], ["N", 0.1667, 0.3333, 0.4234], ["N", 0.3333, 0.6667, 0.4234], ["N", 0.3333, 0.1667, 0.4234], ["N", 0.5, 0.5, 0.4234], ["N", 0.6667, 0.8333, 0.4234], ["N", 0.5, 0.0, 0.4234], ["N", 0.6667, 0.3333, 0.4234], ["N", 0.8333, 0.6667, 0.4234], ["N", 0.8333, 0.1667, 0.4234], ["Ga", 0.0, 0.5, 0.3812], ["Ga", 0.1667, 0.8333, 0.3812], ["Ga", 0.0, 0.0, 0.3812], ["Ga", 0.1667, 0.3333, 0.3812], ["Ga", 0.3333, 0.6667, 0.3812], ["Ga", 0.3333, 0.1667, 0.3812], ["Ga", 0.5, 0.5, 0.3812], ["Ga", 0.6667, 0.8333, 0.3812], ["Ga", 0.5, 0.0, 0.3812], ["Ga", 0.6667, 0.3333, 0.3812], ["Ga", 0.8333, 0.6667, 0.3812], ["Ga", 0.8333, 0.1667, 0.3812], ["N", 0.1667, 0.6667, 0.3674], ["N", 0.3333, 1.0, 0.3674], ["N", 0.1667, 0.1667, 0.3674], ["N", 0.3333, 0.5, 0.3674], ["N", 0.5, 0.8333, 0.3674], ["N", 0.5, 0.3333, 0.3674], ["N", 0.6667, 0.6667, 0.3674], ["N", 0.8333, 1.0, 0.3674], ["N", 0.6667, 0.1667, 0.3674], ["N", 0.8333, 0.5, 0.3674], ["N", 0.0, 0.8333, 0.3674], ["N", 1.0, 0.3333, 0.3674], ["H", 0.3333, 1.0, 0.3454], ["H", 0.1667, 0.1667, 0.3454], ["H", 0.3333, 0.5, 0.3454], ["H", 0.5, 0.8333, 0.3454], ["H", 0.6667, 0.6667, 0.3454], ["H", 0.6667, 0.1667, 0.3454], ["H", 0.8333, 0.5, 0.3454], ["H", 0.0, 0.8333, 0.3454], ["H", 1.0, 0.3333, 0.3454], ["Ga", 0.9995, 0.499, 0.0003], ["Ga", 0.1653, 0.8355, 0.0019], ["Ga", 0.9981, 0.9999, 0.0021], ["Ga", 0.1689, 0.3346, 0.0003], ["Ga", 0.3349, 0.6723, 0.0006], ["Ga", 0.3324, 0.1661, 0.0019], ["Ga", 0.4978, 0.4984, 0.0018], ["Ga", 0.6675, 0.8341, 0.0002], ["Ga", 0.5003, 0.9989, 0.999], ["Ga", 0.6644, 0.3289, 0.997], ["Ga", 0.8379, 0.6646, 0.0018], ["Ga", 0.8324, 0.1667, 0.999], ["N", 0.1657, 0.6684, 0.0138], ["N", 0.3334, 0.0003, 0.014], ["N", 0.1669, 0.1678, 0.0146], ["N", 0.3341, 0.5049, 0.0143], ["N", 0.5021, 0.8349, 0.014], ["N", 0.5002, 0.3317, 0.0136], ["N", 0.6676, 0.6658, 0.0135], ["N", 0.8318, 0.0001, 0.0141], ["N", 0.6648, 0.1644, 0.0134], ["N", 0.8305, 0.4935, 0.0139], ["N", 0.0005, 0.8341, 0.0152], ["N", 0.0015, 0.3332, 0.0135], ["Ga", 0.1664, 0.6664, 0.0562], ["Ga", 0.334, 0.0001, 0.0563], ["Ga", 0.1669, 0.1673, 0.0566], ["Ga", 0.3333, 0.5008, 0.0563], ["Ga", 0.5006, 0.834, 0.0561], ["Ga", 0.5012, 0.3331, 0.056], ["Ga", 0.6669, 0.6669, 0.056], ["Ga", 0.8328, 0.0004, 0.0561], ["Ga", 0.6666, 0.1667, 0.0553], ["Ga", 0.8324, 0.498, 0.0559], ["Ga", 0.0001, 0.8334, 0.0569], ["Ga", 0.9999, 0.3329, 0.0558], ["N", 0.0, 0.5, 0.0698], ["N", 0.1667, 0.8333, 0.0698], ["N", 0.0, 0.0, 0.0698], ["N", 0.1667, 0.3333, 0.0698], ["N", 0.3333, 0.6667, 0.0698], ["N", 0.3333, 0.1667, 0.0698], ["N", 0.5, 0.5, 0.0698], ["N", 0.6667, 0.8333, 0.0698], ["N", 0.5, 0.0, 0.0698], ["N", 0.6667, 0.3333, 0.0698], ["N", 0.8333, 0.6667, 0.0698], ["N", 0.8333, 0.1667, 0.0698], ["Ga", 0.0, 0.5, 0.1121], ["Ga", 0.1667, 0.8333, 0.1121], ["Ga", 0.0, 0.0, 0.1121], ["Ga", 0.1667, 0.3333, 0.1121], ["Ga", 0.3333, 0.6667, 0.1121], ["Ga", 0.3333, 0.1667, 0.1121], ["Ga", 0.5, 0.5, 0.1121], ["Ga", 0.6667, 0.8333, 0.1121], ["Ga", 0.5, 0.0, 0.1121], ["Ga", 0.6667, 0.3333, 0.1121], ["Ga", 0.8333, 0.6667, 0.1121], ["Ga", 0.8333, 0.1667, 0.1121], ["N", 0.1667, 0.6667, 0.1259], ["N", 0.3333, 1.0, 0.1259], ["N", 0.1667, 0.1667, 0.1259], ["N", 0.3333, 0.5, 0.1259], ["N", 0.5, 0.8333, 0.1259], ["N", 0.5, 0.3333, 0.1259], ["N", 0.6667, 0.6667, 0.1259], ["N", 0.8333, 1.0, 0.1259], ["N", 0.6667, 0.1667, 0.1259], ["N", 0.8333, 0.5, 0.1259], ["N", 0.0, 0.8333, 0.1259], ["N", 1.0, 0.3333, 0.1259], ["Ga", 0.1667, 0.6667, 0.1681], ["Ga", 0.3333, 1.0, 0.1681], ["Ga", 0.1667, 0.1667, 0.1681], ["Ga", 0.3333, 0.5, 0.1681], ["Ga", 0.5, 0.8333, 0.1681], ["Ga", 0.5, 0.3333, 0.1681], ["Ga", 0.6667, 0.6667, 0.1681], ["Ga", 0.8333, 1.0, 0.1681], ["Ga", 0.6667, 0.1667, 0.1681], ["Ga", 0.8333, 0.5, 0.1681], ["Ga", 0.0, 0.8333, 0.1681], ["Ga", 1.0, 0.3333, 0.1681], ["N", 0.0, 0.5, 0.1819], ["N", 0.1667, 0.8333, 0.1819], ["N", 0.0, 0.0, 0.1819], ["N", 0.1667, 0.3333, 0.1819], ["N", 0.3333, 0.6667, 0.1819], ["N", 0.3333, 0.1667, 0.1819], ["N", 0.5, 0.5, 0.1819], ["N", 0.6667, 0.8333, 0.1819], ["N", 0.5, 0.0, 0.1819], ["N", 0.6667, 0.3333, 0.1819], ["N", 0.8333, 0.6667, 0.1819], ["N", 0.8333, 0.1667, 0.1819], ["Ga", 0.0, 0.5, 0.2241], ["Ga", 0.1667, 0.8333, 0.2241], ["Ga", 0.0, 0.0, 0.2241], ["Ga", 0.1667, 0.3333, 0.2241], ["Ga", 0.3333, 0.6667, 0.2241], ["Ga", 0.3333, 0.1667, 0.2241], ["Ga", 0.5, 0.5, 0.2241], ["Ga", 0.6667, 0.8333, 0.2241], ["Ga", 0.5, 0.0, 0.2241], ["Ga", 0.6667, 0.3333, 0.2241], ["Ga", 0.8333, 0.6667, 0.2241], ["Ga", 0.8333, 0.1667, 0.2241], ["N", 0.1667, 0.6667, 0.2379], ["N", 0.3333, 1.0, 0.2379], ["N", 0.1667, 0.1667, 0.2379], ["N", 0.3333, 0.5, 0.2379], ["N", 0.5, 0.8333, 0.2379], ["N", 0.5, 0.3333, 0.2379], ["N", 0.6667, 0.6667, 0.2379], ["N", 0.8333, 1.0, 0.2379], ["N", 0.6667, 0.1667, 0.2379], ["N", 0.8333, 0.5, 0.2379], ["N", 0.0, 0.8333, 0.2379], ["N", 1.0, 0.3333, 0.2379], ["H", 0.3333, 1.0, 0.2599], ["H", 0.1667, 0.1667, 0.2599], ["H", 0.3333, 0.5, 0.2599], ["H", 0.5, 0.8333, 0.2599], ["H", 0.6667, 0.6667, 0.2599], ["H", 0.6667, 0.1667, 0.2599], ["H", 0.8333, 0.5, 0.2599], ["H", 0.0, 0.8333, 0.2599], ["H", 1.0, 0.3333, 0.2599], ["O", 0.158, 0.3501, 0.6478], ["Mg", 0.5426, 0.0374, 0.7777], ["Al", 0.0831, 0.3535, 0.7773], ["O", 0.3925, 0.5419, 0.6981], ["Al", 0.1761, 0.0309, 0.661], ["Mg", 0.5068, 0.6816, 0.6645], ["O", 0.1242, 0.0168, 0.9108], ["O", 0.2239, 0.5006, 0.7598], ["Mg", 0.0317, 0.5175, 0.8916], ["O", 0.8995, 0.0786, 0.695], ["O", 0.0075, 0.505, 0.9601], ["O", 0.5656, 0.1709, 0.8948], ["O", 0.5955, 0.5769, 0.7431], ["O", 0.9536, 0.6718, 0.9021], ["Al", 0.3253, 0.6911, 0.7754], ["Mg", 0.6836, 0.8533, 0.8824], ["Mg", 0.681, 0.6495, 0.9512], ["O", 0.8116, 0.2847, 0.6954], ["Mg", 0.7566, 0.9974, 0.7264], ["Mg", 0.8431, 0.3319, 0.9432], ["O", 0.0116, 0.0015, 0.6442], ["O", 0.9356, 0.2794, 0.8498], ["Mg", 0.1426, 0.8539, 0.8935], ["O", 0.1361, 0.9532, 0.859], ["O", 0.1931, 0.7381, 0.7783], ["O", 0.5762, 0.8901, 0.7016], ["Mg", 0.6497, 0.6087, 0.7843], ["Mg", 0.3451, 0.112, 0.7232], ["Al", 0.4962, 0.5087, 0.8958], ["O", 0.4841, 0.4301, 0.8019], ["Al", 0.2025, 0.9088, 0.7732], ["O", 0.1625, 0.8512, 0.9592], ["O", 0.317, 0.166, 0.9594], ["Mg", 0.9911, 0.0072, 0.881], ["N", 0.9156, 0.3686, 0.7875], ["Mg", 0.7537, 0.4003, 0.771], ["Mg", 0.5004, 0.7341, 0.9366], ["Al", 0.2705, 0.5438, 0.7225], ["Mg", 0.8016, 0.6779, 0.7244], ["Mg", 0.8437, 0.0085, 0.9435], ["O", 0.3339, 0.6383, 0.8129], ["O", 0.8431, 0.6755, 0.6429], ["Al", 0.9892, 0.6738, 0.6598], ["O", 0.3838, 0.7187, 0.7364], ["Mg", 0.2784, 0.1572, 0.8808], ["Al", 0.759, 0.9389, 0.818], ["O", 0.8361, 0.1654, 0.9597], ["Mg", 0.4666, 0.9753, 0.8833], ["O", 0.4972, 0.5198, 0.6426], ["O", 0.0642, 0.8453, 0.8027], ["O", 0.8291, 0.6102, 0.7724], ["O", 0.4997, 0.4895, 0.961], ["O", 0.6182, 0.8701, 0.843], ["Al", 0.8299, 0.1831, 0.7715], ["N", 0.0039, 0.5224, 0.6471], ["Mg", 0.5676, 0.7085, 0.7207], ["Mg", 0.9979, 0.6636, 0.9433], ["O", 0.4853, 0.8434, 0.786], ["N", 0.9897, 0.2009, 0.7523], ["O", 0.2, 0.5379, 0.869], ["O", 0.2122, 0.3588, 0.9614], ["O", 0.3737, 0.5671, 0.911], ["O", 0.2908, 0.8371, 0.6954], ["Al", 0.8831, 0.3784, 0.828], ["Al", 0.3318, 0.6859, 0.8888], ["O", 0.0775, 0.8974, 0.7478], ["Mg", 0.8309, 0.841, 0.6663], ["Mg", 0.9058, 0.2262, 0.8917], ["Al", 0.5369, 0.414, 0.7267], ["O", 0.6736, 0.8229, 0.9598], ["O", 0.7428, 0.0652, 0.7991], ["O", 0.675, 0.8518, 0.645], ["N", 0.3182, 0.6716, 0.6481], ["Mg", 0.2677, 0.0132, 0.8281], ["Mg", 0.1275, 0.8497, 0.7115], ["O", 0.9322, 0.029, 0.8337], ["O", 0.4122, 0.2039, 0.8444], ["O", 0.3309, 0.6954, 0.9603], ["O", 0.4625, 0.0067, 0.8238], ["Mg", 0.5497, 0.4131, 0.8429], ["O", 0.8477, 0.6639, 0.9625], ["Mg", 0.9558, 0.8568, 0.8341], ["Mg", 0.9871, 0.1593, 0.6593], ["Mg", 0.2191, 0.3912, 0.8891], ["O", 0.3412, 0.8013, 0.8576], ["Mg", 0.3417, 0.471, 0.8232], ["O", 0.0055, 0.0013, 0.9625], ["N", 0.3355, 0.1786, 0.6462], ["Al", 0.3121, 0.841, 0.9415], ["O", 0.5072, 0.3736, 0.6888], ["Mg", 0.0217, 0.0413, 0.7274], ["O", 0.9553, 0.7027, 0.6949], ["Mg", 0.8282, 0.3403, 0.6576], ["O", 0.835, 0.7983, 0.8686], ["O", 0.8177, 0.8623, 0.7379], ["O", 0.6549, 0.4767, 0.8834], ["O", 0.5124, 0.1392, 0.6974], ["N", 0.6863, 0.1208, 0.7449], ["Al", 0.7931, 0.6557, 0.8907], ["O", 0.3988, 0.2811, 0.7459], ["O", 0.1231, 0.4626, 0.6994], ["Mg", 0.9993, 0.6399, 0.7941], ["O", 0.6588, 0.3036, 0.9578], ["O", 0.1367, 0.213, 0.8681], ["Mg", 0.9637, 0.2778, 0.7142], ["Mg", 0.1881, 0.6338, 0.8366], ["Al", 0.6714, 0.2309, 0.7183], ["O", 0.993, 0.5632, 0.8333], ["O", 0.6849, 0.6876, 0.6889], ["O", 0.152, 0.3238, 0.8098], ["Al", 0.4956, 0.229, 0.6673], ["O", 0.3308, 0.9624, 0.9132], ["Mg", 0.5046, 0.1426, 0.9361], ["O", 0.6511, 0.6679, 0.91], ["O", 0.2025, 0.6931, 0.9141], ["O", 0.8389, 0.366, 0.9009], ["Al", 0.6914, 0.3314, 0.8813], ["O", 0.6814, 0.3872, 0.7315], ["O", 0.3729, 0.332, 0.9095], ["Al", 0.4618, 0.8372, 0.8252], ["O", 0.8398, 0.0267, 0.9007], ["O", 0.4394, 0.4911, 0.8597], ["Al", 0.4194, 0.2605, 0.7831], ["N", 0.17, 0.0468, 0.6985], ["O", 0.287, 0.0848, 0.789], ["Al", 0.0414, 0.2123, 0.8374], ["Al", 0.5528, 0.1887, 0.8271], ["O", 0.5029, 0.8322, 0.9012], ["O", 0.3657, 0.9687, 0.7466], ["O", 0.0646, 0.3717, 0.9127], ["Al", 0.428, 0.887, 0.721], ["O", 0.7708, 0.7961, 0.8031], ["O", 0.8252, 0.1689, 0.6428], ["Mg", 0.6578, 0.5309, 0.6639], ["Mg", 0.1798, 0.5047, 0.9423], ["Al", 0.1542, 0.0109, 0.9468], ["O", 0.4812, 0.9823, 0.6454], ["Mg", 0.6634, 0.0086, 0.6656], ["Al", 0.1567, 0.5104, 0.6619], ["N", 0.7069, 0.3353, 0.8414], ["O", 0.1602, 0.8426, 0.6462], ["Mg", 0.3468, 0.3765, 0.6684], ["O", 0.5697, 0.2394, 0.7891], ["Mg", 0.9135, 0.832, 0.7737], ["Al", 0.3237, 0.8352, 0.659], ["O", 0.4647, 0.977, 0.96], ["O", 0.6535, 0.3394, 0.6458], ["Al", 0.3484, 0.3392, 0.9472]]}, "structure_after_r2scan": {"lattice_angstrom": [[9.567, 5.524, 0.0], [-9.567, 5.524, 0.0], [0.0, 0.0, 46.355]], "sites_fractional": [["Ga", 0.0016, 0.5062, 0.606], ["Ga", 0.1666, 0.8368, 0.6034], ["Ga", 0.0018, 0.0015, 0.6034], ["Ga", 0.1669, 0.3383, 0.6054], ["Ga", 0.3321, 0.6686, 0.6071], ["Ga", 0.3362, 0.1733, 0.6067], ["Ga", 0.4989, 0.5054, 0.6038], ["Ga", 0.668, 0.8387, 0.6056], ["Ga", 0.4981, 0.9992, 0.6059], ["Ga", 0.6617, 0.3347, 0.6046], ["Ga", 0.832, 0.6684, 0.6033], ["Ga", 0.8325, 0.1684, 0.6027], ["N", 0.1671, 0.6709, 0.5911], ["N", 0.3334, 0.0037, 0.5916], ["N", 0.1679, 0.1719, 0.5917], ["N", 0.3306, 0.503, 0.5912], ["N", 0.4993, 0.834, 0.5916], ["N", 0.4995, 0.3379, 0.5908], ["N", 0.6678, 0.6721, 0.5909], ["N", 0.8355, 0.0022, 0.5907], ["N", 0.6626, 0.1674, 0.5915], ["N", 0.8314, 0.4996, 0.5913], ["N", 0.0004, 0.8349, 0.5905], ["N", 0.0012, 0.3387, 0.5913], ["Ga", 0.1672, 0.6669, 0.5493], ["Ga", 0.3339, 0.0009, 0.5495], ["Ga", 0.1676, 0.1682, 0.5495], ["Ga", 0.3326, 0.5007, 0.5493], ["Ga", 0.4995, 0.833, 0.5497], ["Ga", 0.4997, 0.3337, 0.5491], ["Ga", 0.6667, 0.6677, 0.5491], ["Ga", 0.8332, 0.9995, 0.5488], ["Ga", 0.6653, 0.1664, 0.5492], ["Ga", 0.8334, 0.4995, 0.5493], ["Ga", 0.0003, 0.8335, 0.5486], ["Ga", 0.001, 0.3348, 0.5493], ["N", 0.0, 0.5, 0.5354], ["N", 0.1667, 0.8333, 0.5354], ["N", 0.0, 0.0, 0.5354], ["N", 0.1667, 0.3333, 0.5354], ["N", 0.3333, 0.6667, 0.5354], ["N", 0.3333, 0.1667, 0.5354], ["N", 0.5, 0.5, 0.5354], ["N", 0.6667, 0.8333, 0.5354], ["N", 0.5, 0.0, 0.5354], ["N", 0.6667, 0.3333, 0.5354], ["N", 0.8333, 0.6667, 0.5354], ["N", 0.8333, 0.1667, 0.5354], ["Ga", 0.0, 0.5, 0.4932], ["Ga", 0.1667, 0.8333, 0.4932], ["Ga", 0.0, 0.0, 0.4932], ["Ga", 0.1667, 0.3333, 0.4932], ["Ga", 0.3333, 0.6667, 0.4932], ["Ga", 0.3333, 0.1667, 0.4932], ["Ga", 0.5, 0.5, 0.4932], ["Ga", 0.6667, 0.8333, 0.4932], ["Ga", 0.5, 0.0, 0.4932], ["Ga", 0.6667, 0.3333, 0.4932], ["Ga", 0.8333, 0.6667, 0.4932], ["Ga", 0.8333, 0.1667, 0.4932], ["N", 0.1667, 0.6667, 0.4794], ["N", 0.3333, 1.0, 0.4794], ["N", 0.1667, 0.1667, 0.4794], ["N", 0.3333, 0.5, 0.4794], ["N", 0.5, 0.8333, 0.4794], ["N", 0.5, 0.3333, 0.4794], ["N", 0.6667, 0.6667, 0.4794], ["N", 0.8333, 1.0, 0.4794], ["N", 0.6667, 0.1667, 0.4794], ["N", 0.8333, 0.5, 0.4794], ["N", 0.0, 0.8333, 0.4794], ["N", 1.0, 0.3333, 0.4794], ["Ga", 0.1667, 0.6667, 0.4372], ["Ga", 0.3333, 1.0, 0.4372], ["Ga", 0.1667, 0.1667, 0.4372], ["Ga", 0.3333, 0.5, 0.4372], ["Ga", 0.5, 0.8333, 0.4372], ["Ga", 0.5, 0.3333, 0.4372], ["Ga", 0.6667, 0.6667, 0.4372], ["Ga", 0.8333, 1.0, 0.4372], ["Ga", 0.6667, 0.1667, 0.4372], ["Ga", 0.8333, 0.5, 0.4372], ["Ga", 0.0, 0.8333, 0.4372], ["Ga", 1.0, 0.3333, 0.4372], ["N", 0.0, 0.5, 0.4234], ["N", 0.1667, 0.8333, 0.4234], ["N", 0.0, 0.0, 0.4234], ["N", 0.1667, 0.3333, 0.4234], ["N", 0.3333, 0.6667, 0.4234], ["N", 0.3333, 0.1667, 0.4234], ["N", 0.5, 0.5, 0.4234], ["N", 0.6667, 0.8333, 0.4234], ["N", 0.5, 0.0, 0.4234], ["N", 0.6667, 0.3333, 0.4234], ["N", 0.8333, 0.6667, 0.4234], ["N", 0.8333, 0.1667, 0.4234], ["Ga", 0.0, 0.5, 0.3812], ["Ga", 0.1667, 0.8333, 0.3812], ["Ga", 0.0, 0.0, 0.3812], ["Ga", 0.1667, 0.3333, 0.3812], ["Ga", 0.3333, 0.6667, 0.3812], ["Ga", 0.3333, 0.1667, 0.3812], ["Ga", 0.5, 0.5, 0.3812], ["Ga", 0.6667, 0.8333, 0.3812], ["Ga", 0.5, 0.0, 0.3812], ["Ga", 0.6667, 0.3333, 0.3812], ["Ga", 0.8333, 0.6667, 0.3812], ["Ga", 0.8333, 0.1667, 0.3812], ["N", 0.1667, 0.6667, 0.3674], ["N", 0.3333, 1.0, 0.3674], ["N", 0.1667, 0.1667, 0.3674], ["N", 0.3333, 0.5, 0.3674], ["N", 0.5, 0.8333, 0.3674], ["N", 0.5, 0.3333, 0.3674], ["N", 0.6667, 0.6667, 0.3674], ["N", 0.8333, 1.0, 0.3674], ["N", 0.6667, 0.1667, 0.3674], ["N", 0.8333, 0.5, 0.3674], ["N", 0.0, 0.8333, 0.3674], ["N", 1.0, 0.3333, 0.3674], ["H", 0.3333, 1.0, 0.3454], ["H", 0.1667, 0.1667, 0.3454], ["H", 0.3333, 0.5, 0.3454], ["H", 0.5, 0.8333, 0.3454], ["H", 0.6667, 0.6667, 0.3454], ["H", 0.6667, 0.1667, 0.3454], ["H", 0.8333, 0.5, 0.3454], ["H", 0.0, 0.8333, 0.3454], ["H", 1.0, 0.3333, 0.3454], ["Ga", 0.9996, 0.4951, 0.0002], ["Ga", 0.1661, 0.8323, 0.0016], ["Ga", 0.999, 0.9973, 0.0022], ["Ga", 0.1697, 0.3313, 0.0003], ["Ga", 0.3354, 0.6691, 0.0004], ["Ga", 0.3327, 0.1626, 0.0018], ["Ga", 0.4985, 0.4957, 0.0018], ["Ga", 0.6679, 0.8301, 1.0], ["Ga", 0.5007, 0.996, 0.999], ["Ga", 0.6645, 0.3257, 0.9972], ["Ga", 0.8392, 0.6618, 0.002], ["Ga", 0.8323, 0.1626, 0.9991], ["N", 0.1662, 0.6655, 0.0138], ["N", 0.3336, 0.9973, 0.0141], ["N", 0.1678, 0.1651, 0.0148], ["N", 0.3348, 0.5022, 0.0144], ["N", 0.5029, 0.832, 0.0139], ["N", 0.5002, 0.3288, 0.0137], ["N", 0.6685, 0.6627, 0.0137], ["N", 0.832, 0.9964, 0.0142], ["N", 0.6652, 0.1616, 0.0135], ["N", 0.8311, 0.4904, 0.0141], ["N", 0.0018, 0.8317, 0.0153], ["N", 0.0021, 0.3297, 0.0135], ["Ga", 0.1664, 0.6662, 0.056], ["Ga", 0.3339, 0.9998, 0.0562], ["Ga", 0.167, 0.1671, 0.0565], ["Ga", 0.3333, 0.5006, 0.0562], ["Ga", 0.5007, 0.8337, 0.0558], ["Ga", 0.5011, 0.3327, 0.0559], ["Ga", 0.667, 0.6667, 0.0559], ["Ga", 0.8326, 1.0, 0.056], ["Ga", 0.6664, 0.1662, 0.0553], ["Ga", 0.8324, 0.4976, 0.0558], ["Ga", 0.0003, 0.8332, 0.0568], ["Ga", 0.0, 0.3326, 0.0556], ["N", 0.0, 0.5, 0.0698], ["N", 0.1667, 0.8333, 0.0698], ["N", 0.0, 0.0, 0.0698], ["N", 0.1667, 0.3333, 0.0698], ["N", 0.3333, 0.6667, 0.0698], ["N", 0.3333, 0.1667, 0.0698], ["N", 0.5, 0.5, 0.0698], ["N", 0.6667, 0.8333, 0.0698], ["N", 0.5, 0.0, 0.0698], ["N", 0.6667, 0.3333, 0.0698], ["N", 0.8333, 0.6667, 0.0698], ["N", 0.8333, 0.1667, 0.0698], ["Ga", 0.0, 0.5, 0.1121], ["Ga", 0.1667, 0.8333, 0.1121], ["Ga", 0.0, 0.0, 0.1121], ["Ga", 0.1667, 0.3333, 0.1121], ["Ga", 0.3333, 0.6667, 0.1121], ["Ga", 0.3333, 0.1667, 0.1121], ["Ga", 0.5, 0.5, 0.1121], ["Ga", 0.6667, 0.8333, 0.1121], ["Ga", 0.5, 0.0, 0.1121], ["Ga", 0.6667, 0.3333, 0.1121], ["Ga", 0.8333, 0.6667, 0.1121], ["Ga", 0.8333, 0.1667, 0.1121], ["N", 0.1667, 0.6667, 0.1259], ["N", 0.3333, 1.0, 0.1259], ["N", 0.1667, 0.1667, 0.1259], ["N", 0.3333, 0.5, 0.1259], ["N", 0.5, 0.8333, 0.1259], ["N", 0.5, 0.3333, 0.1259], ["N", 0.6667, 0.6667, 0.1259], ["N", 0.8333, 1.0, 0.1259], ["N", 0.6667, 0.1667, 0.1259], ["N", 0.8333, 0.5, 0.1259], ["N", 0.0, 0.8333, 0.1259], ["N", 1.0, 0.3333, 0.1259], ["Ga", 0.1667, 0.6667, 0.1681], ["Ga", 0.3333, 1.0, 0.1681], ["Ga", 0.1667, 0.1667, 0.1681], ["Ga", 0.3333, 0.5, 0.1681], ["Ga", 0.5, 0.8333, 0.1681], ["Ga", 0.5, 0.3333, 0.1681], ["Ga", 0.6667, 0.6667, 0.1681], ["Ga", 0.8333, 1.0, 0.1681], ["Ga", 0.6667, 0.1667, 0.1681], ["Ga", 0.8333, 0.5, 0.1681], ["Ga", 0.0, 0.8333, 0.1681], ["Ga", 1.0, 0.3333, 0.1681], ["N", 0.0, 0.5, 0.1819], ["N", 0.1667, 0.8333, 0.1819], ["N", 0.0, 0.0, 0.1819], ["N", 0.1667, 0.3333, 0.1819], ["N", 0.3333, 0.6667, 0.1819], ["N", 0.3333, 0.1667, 0.1819], ["N", 0.5, 0.5, 0.1819], ["N", 0.6667, 0.8333, 0.1819], ["N", 0.5, 0.0, 0.1819], ["N", 0.6667, 0.3333, 0.1819], ["N", 0.8333, 0.6667, 0.1819], ["N", 0.8333, 0.1667, 0.1819], ["Ga", 0.0, 0.5, 0.2241], ["Ga", 0.1667, 0.8333, 0.2241], ["Ga", 0.0, 0.0, 0.2241], ["Ga", 0.1667, 0.3333, 0.2241], ["Ga", 0.3333, 0.6667, 0.2241], ["Ga", 0.3333, 0.1667, 0.2241], ["Ga", 0.5, 0.5, 0.2241], ["Ga", 0.6667, 0.8333, 0.2241], ["Ga", 0.5, 0.0, 0.2241], ["Ga", 0.6667, 0.3333, 0.2241], ["Ga", 0.8333, 0.6667, 0.2241], ["Ga", 0.8333, 0.1667, 0.2241], ["N", 0.1667, 0.6667, 0.2379], ["N", 0.3333, 1.0, 0.2379], ["N", 0.1667, 0.1667, 0.2379], ["N", 0.3333, 0.5, 0.2379], ["N", 0.5, 0.8333, 0.2379], ["N", 0.5, 0.3333, 0.2379], ["N", 0.6667, 0.6667, 0.2379], ["N", 0.8333, 1.0, 0.2379], ["N", 0.6667, 0.1667, 0.2379], ["N", 0.8333, 0.5, 0.2379], ["N", 0.0, 0.8333, 0.2379], ["N", 1.0, 0.3333, 0.2379], ["H", 0.3333, 1.0, 0.2599], ["H", 0.1667, 0.1667, 0.2599], ["H", 0.3333, 0.5, 0.2599], ["H", 0.5, 0.8333, 0.2599], ["H", 0.6667, 0.6667, 0.2599], ["H", 0.6667, 0.1667, 0.2599], ["H", 0.8333, 0.5, 0.2599], ["H", 0.0, 0.8333, 0.2599], ["H", 1.0, 0.3333, 0.2599], ["O", 0.1602, 0.3482, 0.6476], ["Mg", 0.5458, 0.0188, 0.7778], ["Al", 0.0843, 0.3358, 0.7771], ["O", 0.3849, 0.5301, 0.6976], ["Al", 0.1768, 0.0273, 0.6616], ["Mg", 0.5095, 0.6847, 0.6647], ["O", 0.1222, 0.0038, 0.911], ["O", 0.2254, 0.4839, 0.7601], ["Mg", 0.0309, 0.5051, 0.8904], ["O", 0.876, 0.0445, 0.6914], ["O", 0.0066, 0.4949, 0.9602], ["O", 0.5719, 0.1581, 0.8956], ["O", 0.5986, 0.5632, 0.7427], ["O", 0.9531, 0.6591, 0.9021], ["Al", 0.3284, 0.6735, 0.7758], ["Mg", 0.6851, 0.841, 0.8825], ["Mg", 0.6849, 0.6414, 0.9506], ["O", 0.7952, 0.2489, 0.6934], ["Mg", 0.7534, 0.9758, 0.7269], ["Mg", 0.8398, 0.3218, 0.943], ["O", 0.0164, 0.002, 0.644], ["O", 0.9391, 0.2652, 0.8499], ["Mg", 0.1427, 0.8416, 0.8935], ["O", 0.1388, 0.9406, 0.8592], ["O", 0.1988, 0.723, 0.7799], ["O", 0.5697, 0.8739, 0.702], ["Mg", 0.6531, 0.593, 0.7843], ["Mg", 0.3401, 0.0948, 0.7239], ["Al", 0.4962, 0.4934, 0.8952], ["O", 0.4858, 0.4133, 0.8017], ["Al", 0.2081, 0.8929, 0.7738], ["O", 0.1636, 0.8447, 0.9594], ["O", 0.3157, 0.1588, 0.9599], ["Mg", 0.9912, 0.9948, 0.8808], ["N", 0.9191, 0.3515, 0.7875], ["Mg", 0.7577, 0.3833, 0.7711], ["Mg", 0.4994, 0.718, 0.9366], ["Al", 0.263, 0.5265, 0.7227], ["Mg", 0.8011, 0.6709, 0.7237], ["Mg", 0.8445, 0.0011, 0.9433], ["O", 0.3376, 0.6227, 0.8133], ["O", 0.8441, 0.6729, 0.6432], ["Al", 0.9883, 0.6695, 0.6599], ["O", 0.377, 0.7006, 0.7364], ["Mg", 0.2786, 0.1424, 0.8803], ["Al", 0.7626, 0.9214, 0.8181], ["O", 0.8337, 0.1562, 0.96], ["Mg", 0.4689, 0.9642, 0.8836], ["O", 0.5009, 0.5211, 0.6428], ["O", 0.0696, 0.83, 0.8034], ["O", 0.8316, 0.5927, 0.7732], ["O", 0.5007, 0.4851, 0.9613], ["O", 0.6214, 0.8541, 0.8431], ["Al", 0.8322, 0.1661, 0.7715], ["N", 0.0049, 0.5186, 0.6474], ["Mg", 0.5551, 0.6857, 0.7205], ["Mg", 0.9993, 0.6541, 0.943], ["O", 0.4917, 0.8238, 0.7855], ["N", 0.9911, 0.1854, 0.7514], ["O", 0.2012, 0.5287, 0.8691], ["O", 0.2149, 0.353, 0.9617], ["O", 0.3735, 0.553, 0.9107], ["O", 0.2864, 0.824, 0.6956], ["Al", 0.8851, 0.3623, 0.828], ["Al", 0.3327, 0.6752, 0.8886], ["O", 0.0837, 0.8822, 0.7486], ["Mg", 0.831, 0.8556, 0.6694], ["Mg", 0.9058, 0.214, 0.8916], ["Al", 0.5422, 0.3992, 0.727], ["O", 0.6745, 0.8138, 0.9598], ["O", 0.7485, 0.0475, 0.7989], ["O", 0.6756, 0.8532, 0.6452], ["N", 0.3181, 0.6683, 0.6482], ["Mg", 0.2685, 0.9952, 0.8281], ["Mg", 0.1231, 0.8354, 0.7113], ["O", 0.9347, 0.0131, 0.8342], ["O", 0.4152, 0.1845, 0.8449], ["O", 0.3324, 0.6882, 0.9603], ["O", 0.4679, 0.9907, 0.8222], ["Mg", 0.5489, 0.3945, 0.8428], ["O", 0.8511, 0.6573, 0.9629], ["Mg", 0.9593, 0.8417, 0.8345], ["Mg", 0.9899, 0.1567, 0.6594], ["Mg", 0.2185, 0.3799, 0.8881], ["O", 0.3459, 0.7913, 0.8574], ["Mg", 0.3429, 0.4533, 0.8224], ["O", 0.0064, 0.9962, 0.9628], ["N", 0.3365, 0.1774, 0.6471], ["Al", 0.314, 0.8333, 0.9411], ["O", 0.5142, 0.3731, 0.6889], ["Mg", 0.0252, 0.0272, 0.7301], ["O", 0.9519, 0.6864, 0.6955], ["Mg", 0.8289, 0.3364, 0.6578], ["O", 0.8373, 0.7866, 0.8691], ["O", 0.828, 0.8533, 0.7394], ["O", 0.655, 0.4624, 0.8829], ["O", 0.5055, 0.1307, 0.6979], ["N", 0.6905, 0.1071, 0.7449], ["Al", 0.7929, 0.641, 0.8901], ["O", 0.4025, 0.267, 0.7458], ["O", 0.1142, 0.4487, 0.6995], ["Mg", 0.0024, 0.6233, 0.7946], ["O", 0.6571, 0.2967, 0.9582], ["O", 0.1385, 0.1999, 0.8682], ["Mg", 0.953, 0.2647, 0.7151], ["Mg", 0.1919, 0.6233, 0.8363], ["Al", 0.6643, 0.2103, 0.7186], ["O", 0.9948, 0.5472, 0.834], ["O", 0.6851, 0.6873, 0.6894], ["O", 0.1533, 0.3053, 0.8095], ["Al", 0.4979, 0.2259, 0.6679], ["O", 0.3319, 0.9535, 0.913], ["Mg", 0.5025, 0.1351, 0.9357], ["O", 0.6508, 0.6533, 0.9097], ["O", 0.2038, 0.6838, 0.9144], ["O", 0.8401, 0.356, 0.9009], ["Al", 0.6929, 0.3174, 0.8809], ["O", 0.6848, 0.3705, 0.7316], ["O", 0.3779, 0.319, 0.9101], ["Al", 0.466, 0.8218, 0.8249], ["O", 0.8401, 0.015, 0.9008], ["O", 0.435, 0.4699, 0.8596], ["Al", 0.4226, 0.2446, 0.7829], ["N", 0.165, 0.0332, 0.6993], ["O", 0.2901, 0.0696, 0.7891], ["Al", 0.0428, 0.1964, 0.8373], ["Al", 0.5556, 0.1722, 0.8265], ["O", 0.503, 0.8199, 0.9019], ["O", 0.3685, 0.9534, 0.747], ["O", 0.0652, 0.3597, 0.9125], ["Al", 0.4215, 0.867, 0.7211], ["O", 0.7754, 0.7783, 0.8039], ["O", 0.8341, 0.1714, 0.642], ["Mg", 0.6615, 0.5335, 0.6642], ["Mg", 0.1795, 0.4952, 0.9415], ["Al", 0.1535, 0.0031, 0.9468], ["O", 0.4823, 0.9808, 0.646], ["Mg", 0.6806, 0.0165, 0.6684], ["Al", 0.1576, 0.5058, 0.6623], ["N", 0.7088, 0.3181, 0.8413], ["O", 0.1606, 0.8396, 0.6466], ["Mg", 0.3518, 0.3753, 0.6682], ["O", 0.5725, 0.2246, 0.7887], ["Mg", 0.9189, 0.8136, 0.7744], ["Al", 0.3258, 0.8329, 0.6593], ["O", 0.4627, 0.9714, 0.9604], ["O", 0.6544, 0.3351, 0.6459], ["Al", 0.3502, 0.3329, 0.9471]]}, "definitions": "The barrier for holes is the channel's valence edge less the insulator's, and that for electrons is the insulator's conduction edge less the channel's. By our own rule, the glass's valence edge passes over one filled level for every 20 anions, which in oxides usually puts it 0.2 to 0.7 eV under the highest, and with nitrogen can put it further. Its conduction edge passes over up to as many empty levels that are spread over fewer than ten atoms.", "run_times": ["r²SCAN and HSE06 on the channel's crystal (4 atoms): 11 s on 16 vCPUs (Intel Xeon).", "melt, quench and vibrations of the glass with PET-MAD, 6 runs (129 atoms): 2,549 to 3,671 s each on 4 vCPUs (AMD EPYC).", "r²SCAN relaxation of the glass in the DFT code, 6 runs (129 atoms): 149 to 691 s each on 16 vCPUs (Intel Xeon).", "levels of the glass in the DFT code, once with HSE06 and twice with dielectric-dependent PBE0, 6 runs (129 atoms): 318 to 436 s each on 16 vCPUs (Intel Xeon).", "melt and quench of the insulator on the channel with PET-MAD, 10 runs (316 atoms): 1,097 to 2,435 s each on 16 vCPUs (AMD EPYC, Intel Xeon).", "r²SCAN relaxation of the stack in the DFT code, 10 runs (406 atoms): 398 to 680 s each on 16 vCPUs (Intel Xeon)."]}